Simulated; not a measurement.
{"series": "A molecule breaks one of a surface atom's bonds (the etchant: HF; the surface: Si(100)-(2×1), with one H on each dimer atom; the site: 1; the bond: to *Si (a back bond); the atom's end groups: F; the atom's bonds to the solid: 3; the atom's replaced neighbours: 1 Ge)", "what_changes": "the proton's relay", "about": "These values are gathered from the members' own records, and the series may have further members that aren't given here. A pair of members is compared in the methods that have both. The methods disagree on it if two put it in opposite orders, each by more than any stated margin, and it's otherwise too close to tell if one is within that margin. Signs are counted likewise. A percentage is null where the mean size is within the margin. Agreement between methods doesn't show that they're right.", "quantities": [{"quantity": "the adsorption energy, in eV", "methods_and_checks": [{"for": ["H₂O"], "about": "Plane-wave PAW DFT on slabs in the DFT code, with no zero-point terms. A learned potential proposed the structures, r²SCAN+rVV10 converged them, and any other method is a single point on those. Where 17 saddles from the same search were set against experiments, mostly for small molecules on silicon and metals, r²SCAN+rVV10's energy from the gas was off by 0.38 eV on average (70% of their mean size), and too low in 16. Against seven measured activation energies of eliminations from silanes, halodisilanes and germanes in the gas, r²SCAN+rVV10 with zero-point terms was off by 0.18 eV on average (8%), and missed our mark on the changes between like reactions (0.28 eV off, or about 100% of their mean size). On those molecules ωB97M-V (7%) and CCSD(T) (5%) met our marks. The highest step of one atom's removal didn't predict the measured activation energies of eight whole etches of Si and SiO₂, and missed our mark. Three of those, all by halogens or their atoms, had a stage for which no path to a stable product was found, and the other five were off by 0.8 eV on average (about 80%). RPBE has no dispersion term, so can put a state that dispersion binds, as it does a large adsorbed molecule, far too high. The methods' agreement is therefore also counted without it."}, {"for": ["none"], "about": "Plane-wave PAW DFT on slabs in the DFT code, with no zero-point terms. A learned potential proposed the structures, r²SCAN+rVV10 converged them, and any other method is a single point on those. Where 17 saddles from the same search were set against experiments, mostly for small molecules on silicon and metals, r²SCAN+rVV10's energy from the gas was off by 0.38 eV on average (70% of their mean size), and too low in 16. Against seven measured activation energies of eliminations from silanes, halodisilanes and germanes in the gas, r²SCAN+rVV10 with zero-point terms was off by 0.18 eV on average (8%), and missed our mark on the changes between like reactions (0.28 eV off, or about 100% of their mean size). On those molecules ωB97M-V (7%) and CCSD(T) (5%) met our marks. The highest step of one atom's removal didn't predict the measured activation energies of eight whole etches of Si and SiO₂, and missed our mark. Three of those, all by halogens or their atoms, had a stage for which no path to a stable product was found, and the other five were off by 0.8 eV on average (about 80%). RPBE has no dispersion term, so can put a state that dispersion binds, as it does a large adsorbed molecule, far too high. The methods' agreement is therefore also counted without it. A value “on a cluster” is a hybrid's on the slab, corrected to the named method on a cluster that is cut from it, and so isn't independent of that hybrid's."}], "members": [{"member": "H₂O", "note": "Its own record lists a doubt. Its path starts with one bond already parted, for which no saddle was located.", "r²SCAN+rVV10": -0.88, "HSE06-D3(BJ)": -0.78, "rev-vdW-DF2": -0.8, "RPBE": -0.27, "ωB97M-V": -0.84}, {"member": "none", "note": "Its own record lists a doubt.", "r²SCAN+rVV10": -0.38, "CCSD(T) on a cluster": -0.34, "HSE06-D3(BJ)": -0.32, "rev-vdW-DF2": -0.34, "RPBE": -0.06, "ωB97M-V": -0.37}], "agreement": {"margin": 0.03, "all methods but RPBE and CCSD(T) on a cluster": {"on_each_member's_sign": {"agree": 2, "disagree": 0}, "on_each_pair's_order": {"agree": 1, "disagree": 0}}, "all methods": {"on_each_member's_sign": {"agree": 2, "disagree": 0}, "on_each_pair's_order": {"agree": 1, "disagree": 0}}, "HSE06-D3(BJ) against r²SCAN+rVV10": {"on_each_member's_sign": {"agree": 2, "disagree": 0}, "on_each_pair's_order": {"agree": 1, "disagree": 0}, "mean_difference": 0.08, "mean_absolute_difference_as_percent_of_the_mean_size": 12.7, "mean_absolute_difference_in_changes_between_members_as_percent_of_their_mean_size": 8.0}, "rev-vdW-DF2 against r²SCAN+rVV10": {"on_each_member's_sign": {"agree": 2, "disagree": 0}, "on_each_pair's_order": {"agree": 1, "disagree": 0}, "mean_difference": 0.06, "mean_absolute_difference_as_percent_of_the_mean_size": 9.5, "mean_absolute_difference_in_changes_between_members_as_percent_of_their_mean_size": 8.0}, "ωB97M-V against r²SCAN+rVV10": {"on_each_member's_sign": {"agree": 2, "disagree": 0}, "on_each_pair's_order": {"agree": 1, "disagree": 0}, "mean_difference": 0.025, "mean_absolute_difference_as_percent_of_the_mean_size": 4.0, "mean_absolute_difference_in_changes_between_members_as_percent_of_their_mean_size": 6.0}, "RPBE against r²SCAN+rVV10": {"on_each_member's_sign": {"agree": 2, "disagree": 0}, "on_each_pair's_order": {"agree": 1, "disagree": 0}, "mean_difference": 0.465, "mean_absolute_difference_as_percent_of_the_mean_size": 73.8, "mean_absolute_difference_in_changes_between_members_as_percent_of_their_mean_size": 58.0}}}, {"quantity": "the reaction energy, in eV", "methods_and_checks": [{"for": ["H₂O"], "about": "Plane-wave PAW DFT on slabs in the DFT code, with no zero-point terms. A learned potential proposed the structures, r²SCAN+rVV10 converged them, and any other method is a single point on those. Where 17 saddles from the same search were set against experiments, mostly for small molecules on silicon and metals, r²SCAN+rVV10's energy from the gas was off by 0.38 eV on average (70% of their mean size), and too low in 16. Against seven measured activation energies of eliminations from silanes, halodisilanes and germanes in the gas, r²SCAN+rVV10 with zero-point terms was off by 0.18 eV on average (8%), and missed our mark on the changes between like reactions (0.28 eV off, or about 100% of their mean size). On those molecules ωB97M-V (7%) and CCSD(T) (5%) met our marks. The highest step of one atom's removal didn't predict the measured activation energies of eight whole etches of Si and SiO₂, and missed our mark. Three of those, all by halogens or their atoms, had a stage for which no path to a stable product was found, and the other five were off by 0.8 eV on average (about 80%). RPBE has no dispersion term, so can put a state that dispersion binds, as it does a large adsorbed molecule, far too high. The methods' agreement is therefore also counted without it. A relay comes back unchanged, so it can't change this energy. Any differences here only show which forms of the surface and the product each case's search found."}, {"for": ["none"], "about": "Plane-wave PAW DFT on slabs in the DFT code, with no zero-point terms. A learned potential proposed the structures, r²SCAN+rVV10 converged them, and any other method is a single point on those. Where 17 saddles from the same search were set against experiments, mostly for small molecules on silicon and metals, r²SCAN+rVV10's energy from the gas was off by 0.38 eV on average (70% of their mean size), and too low in 16. Against seven measured activation energies of eliminations from silanes, halodisilanes and germanes in the gas, r²SCAN+rVV10 with zero-point terms was off by 0.18 eV on average (8%), and missed our mark on the changes between like reactions (0.28 eV off, or about 100% of their mean size). On those molecules ωB97M-V (7%) and CCSD(T) (5%) met our marks. The highest step of one atom's removal didn't predict the measured activation energies of eight whole etches of Si and SiO₂, and missed our mark. Three of those, all by halogens or their atoms, had a stage for which no path to a stable product was found, and the other five were off by 0.8 eV on average (about 80%). RPBE has no dispersion term, so can put a state that dispersion binds, as it does a large adsorbed molecule, far too high. The methods' agreement is therefore also counted without it. A value “on a cluster” is a hybrid's on the slab, corrected to the named method on a cluster that is cut from it, and so isn't independent of that hybrid's. A relay comes back unchanged, so it can't change this energy. Any differences here only show which forms of the surface and the product each case's search found."}], "members": [{"member": "H₂O", "note": "Its own record lists a doubt.", "r²SCAN+rVV10": -0.9, "HSE06-D3(BJ)": -0.67, "rev-vdW-DF2": -0.78, "RPBE": -0.38, "ωB97M-V": -0.92}, {"member": "none", "note": "Its own record lists a doubt.", "r²SCAN+rVV10": -0.9, "CCSD(T) on a cluster": -0.81, "HSE06-D3(BJ)": -0.67, "rev-vdW-DF2": -0.78, "RPBE": -0.38, "ωB97M-V": -0.92}], "agreement": {"margin": 0.03, "all methods but RPBE and CCSD(T) on a cluster": {"on_each_member's_sign": {"agree": 2, "disagree": 0}, "on_each_pair's_order": {"agree": 0, "disagree": 0, "too_close_to_tell": 1}}, "all methods": {"on_each_member's_sign": {"agree": 2, "disagree": 0}, "on_each_pair's_order": {"agree": 0, "disagree": 0, "too_close_to_tell": 1}}, "HSE06-D3(BJ) against r²SCAN+rVV10": {"on_each_member's_sign": {"agree": 2, "disagree": 0}, "on_each_pair's_order": {"agree": 0, "disagree": 0, "too_close_to_tell": 1}, "mean_difference": 0.23, "mean_absolute_difference_as_percent_of_the_mean_size": 25.6, "mean_absolute_difference_in_changes_between_members_as_percent_of_their_mean_size": null}, "rev-vdW-DF2 against r²SCAN+rVV10": {"on_each_member's_sign": {"agree": 2, "disagree": 0}, "on_each_pair's_order": {"agree": 0, "disagree": 0, "too_close_to_tell": 1}, "mean_difference": 0.12, "mean_absolute_difference_as_percent_of_the_mean_size": 13.3, "mean_absolute_difference_in_changes_between_members_as_percent_of_their_mean_size": null}, "ωB97M-V against r²SCAN+rVV10": {"on_each_member's_sign": {"agree": 2, "disagree": 0}, "on_each_pair's_order": {"agree": 0, "disagree": 0, "too_close_to_tell": 1}, "mean_difference": -0.02, "mean_absolute_difference_as_percent_of_the_mean_size": 2.2, "mean_absolute_difference_in_changes_between_members_as_percent_of_their_mean_size": null}, "RPBE against r²SCAN+rVV10": {"on_each_member's_sign": {"agree": 2, "disagree": 0}, "on_each_pair's_order": {"agree": 0, "disagree": 0, "too_close_to_tell": 1}, "mean_difference": 0.52, "mean_absolute_difference_as_percent_of_the_mean_size": 57.8, "mean_absolute_difference_in_changes_between_members_as_percent_of_their_mean_size": null}}}]}